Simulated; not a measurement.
{"material": "amorphous SiO₂/largely crystalline HfO₂ with an oxide layer of 75% Pa and 25% Nb", "family": "dipole layers between amorphous silica and largely crystalline hafnia", "design": {"dopant": "Nb", "codopant": "Pa", "share": 75}, "added_cations_1e14_per_cm2": {"Nb": 1.81, "Pa": 5.44}, "method": "Learned potentials made this structure. NEP89 quenched the two films, and PET-MAD relaxed them, and then, with every mass set to 25 u, melted the middle of the stack at 5000 K, held it at 3200 K for 4.5 ps, cooled it to 1400 K in 9 ps and then to 100 K, and relaxed it. r²SCAN at 500 eV (PAW, Γ point, dipole correction) then relaxed it for up to 12 steps, towards 0.12 eV/Å. Atoms tagged 0 stayed where the potentials put them, and those tagged 2 moved as one body. The undoped stacks' and crystalline oxides' values were calculated beforehand in the DFT code, with the same PAW files. A threshold shift is the vacuum step of a blank, which is the same stack with a layer of HfO₂, less this stack's.", "check_against_measurements": "This method missed its check: for six elements, differences between mean shifts were 0.32 V off, where 0.25 was allowed and predicting no change gives 0.44. That supports a large change's direction, and not its size. The other quantities are unchecked. No measured shift was compared for Nb. No measured shift was compared for Pa.", "limits": "There is no silicon channel, gate metal or fixed charge, and the layer was put at the interface by hand. The potentials have no explicit long-range electrostatics. PET-MAD's energies favour large dipoles more than r²SCAN's do, so it probably exaggerates differences between layers. The slab's free faces can set its gap. The melt's height is fixed by an assumed volume for each oxide, which the added thickness mostly repeats.", "note": "This is one small glass. Its step scatters from glass to glass by 0.6 to 1.2 V, depending on the layer, so only the mean of many is a prediction. A state's shares are as the DFT code divides it among the atoms, and another division would give other shares.", "zero_of_the_shifts": "The blank only adds HfO₂ to HfO₂, which should shift nothing, yet its vacuum step lies 0.26 ± 0.05 V from that of the stack with no layer, for an unknown cause. So the zero of these shifts is unsure by about that much, and those from the blank were mostly more negative than the measured ones. This layer's mean shift is negative from the blank and positive from the stack with no layer, so the calculation doesn't show which way it moves a threshold.", "threshold_shift_of_all_cells_V": {"mean": -0.155, "standard_error": 0.06, "cells": 128, "mean_from_the_stack_with_no_layer": 0.11}, "r2SCAN": {"vacuum_step_hafnia_less_silica_eV": -1.759, "slab_gap_eV": 3.033, "highest_filled_state_shares": {"O": 0.94, "Si": 0.01, "Hf": 0.01, "Pa": 0.04, "Nb": 0.0}, "lowest_empty_state_shares": {"O": 0.09, "Si": 0.0, "Hf": 0.01, "Pa": 0.9, "Nb": 0.0}, "threshold_shift_V": 0.166, "largest_force_left_eV_per_angstrom": 0.11, "dopants": {"Nb": {"effective_coordination_number": 4.7, "oxygen_bond_angstrom": 1.912, "share_of_its_oxygens_on_Si": 0.22, "share_of_its_oxygens_on_Hf": 0.33}, "Pa": {"effective_coordination_number": 5.56, "oxygen_bond_angstrom": 2.188, "share_of_its_oxygens_on_Si": 0.33, "share_of_its_oxygens_on_Hf": 0.5}}, "Si_O_Si_bridges": 42, "oxygens_on_one_Si": 13, "O_O_bonds": 0}, "structure_from_the_learned_potentials": {"cell_angstrom": [10.5, 10.5, 30.0], "elements": "O O O Si O O Si O O Si Si Si O O Si Si O Si O Si O Si Si Si O O Si O Si O O O Si Si O O Si O O Si O O Si O O O O O O O O O O Si O Si Si O O Si O O O O O O O O Si O O O O O O O Hf Hf Hf Hf Hf Hf O Hf O Hf O O O O Hf O Hf O O O Hf O O Hf O O O O O O Hf Hf O O O O Hf Hf O O O O O O O O O O Hf O O O O O Hf Hf Hf Hf O Hf O Hf O O O O O Hf O O Pa O O O Pa Nb O Pa O O Pa O O O O O O O O O O Pa Pa O O Nb", "tags": "1001000010000011101111011111001000101000010000101111001100011000011101012112222121111112122211222211221111112121212121112122212122112222121212211111111111111111111111111111", "positions_angstrom": [[5.923, 7.47, 15.621], [1.394, 6.51, 7.543], [8.62, 4.161, 5.286], [0.16, 6.414, 11.101], [8.257, 10.079, 8.826], [5.277, 7.773, 5.758], [3.845, 8.242, 6.326], [9.301, 0.424, 6.724], [5.401, 8.244, 10.325], [4.896, 7.31, 9.036], [1.675, 0.043, 8.911], [8.517, 4.153, 8.414], [9.757, 8.275, 7.457], [2.667, 0.768, 7.874], [8.724, 9.998, 10.42], [7.133, 2.038, 11.039], [5.856, 1.517, 11.938], [6.628, 7.547, 6.612], [3.931, 6.286, 9.882], [1.328, 9.481, 11.378], [4.121, 2.315, 10.135], [6.652, 8.464, 14.554], [4.367, 3.67, 6.328], [6.556, 7.935, 11.452], [8.314, 0.954, 11.049], [9.558, 5.342, 11.677], [7.938, 5.076, 11.416], [1.454, 9.942, 12.912], [2.022, 5.938, 6.161], [6.277, 7.185, 8.178], [7.855, 8.845, 11.125], [3.202, 4.806, 6.194], [3.911, 0.792, 6.864], [8.727, 9.536, 7.375], [6.595, 2.37, 9.55], [3.847, 7.892, 7.93], [3.784, 8.16, 19.138], [3.892, 2.138, 5.906], [4.679, 3.568, 7.918], [0.535, 7.675, 8.264], [0.061, 2.708, 6.455], [7.46, 3.482, 11.742], [7.195, 4.681, 5.956], [7.486, 8.92, 6.544], [1.434, 8.998, 8.508], [0.747, 5.16, 5.444], [6.185, 9.921, 15.208], [3.81, 9.864, 6.083], [10.38, 7.092, 9.652], [9.163, 10.396, 15.642], [6.159, 8.299, 13.0], [4.542, 3.627, 12.58], [7.202, 4.192, 7.494], [10.064, 4.243, 6.105], [6.938, 6.37, 11.262], [2.904, 6.648, 11.126], [5.148, 2.332, 8.846], [7.341, 6.294, 5.895], [0.371, 0.977, 8.71], [4.386, 2.246, 11.741], [2.127, 0.079, 10.444], [2.702, 7.331, 5.571], [9.688, 4.899, 7.557], [8.979, 2.593, 8.53], [5.714, 4.137, 5.478], [1.598, 5.672, 10.938], [3.519, 6.366, 12.582], [8.157, 4.832, 9.782], [9.943, 1.676, 7.579], [2.216, 8.139, 11.066], [5.21, 1.019, 7.86], [8.192, 2.391, 16.841], [9.969, 0.824, 24.714], [6.95, 7.227, 18.837], [10.282, 9.667, 10.791], [1.22, 3.217, 22.698], [2.972, 4.634, 23.18], [1.22, 1.972, 24.286], [8.226, 7.216, 24.289], [1.459, 6.253, 17.628], [6.472, 4.636, 23.179], [8.05, 3.358, 20.581], [2.485, 8.813, 19.902], [7.229, 7.266, 20.715], [3.152, 4.135, 20.998], [4.133, 5.286, 19.4], [2.569, 4.449, 18.435], [8.231, 8.466, 22.707], [6.435, 1.873, 20.86], [1.221, 5.745, 22.899], [9.972, 9.881, 23.192], [1.223, 8.466, 22.706], [1.16, 4.197, 20.161], [0.057, 9.801, 20.77], [9.976, 8.513, 24.669], [2.971, 8.515, 24.662], [8.221, 1.97, 24.284], [2.969, 3.267, 24.654], [7.774, 4.092, 18.71], [6.668, 6.399, 17.063], [9.97, 3.266, 24.66], [4.72, 0.496, 22.895], [6.14, 1.104, 18.186], [8.006, 2.226, 14.142], [6.646, 5.038, 21.063], [3.084, 0.912, 20.728], [7.387, 0.307, 19.622], [4.476, 2.304, 20.876], [4.723, 5.749, 22.891], [6.76, 9.371, 20.896], [6.469, 3.266, 24.65], [9.849, 4.291, 21.039], [2.969, 9.883, 23.188], [2.036, 3.06, 16.957], [2.976, 6.072, 24.708], [8.807, 1.634, 19.924], [8.223, 0.493, 22.9], [1.158, 2.435, 19.185], [8.312, 9.595, 18.277], [0.127, 2.723, 16.61], [2.971, 0.826, 24.71], [2.105, 5.026, 16.094], [1.219, 0.494, 22.901], [4.718, 3.222, 22.696], [6.471, 9.884, 23.188], [0.522, 7.337, 15.945], [6.473, 6.072, 24.707], [5.281, 5.103, 17.758], [8.227, 3.217, 22.698], [8.224, 5.746, 22.896], [6.244, 3.168, 17.597], [0.525, 7.808, 20.574], [4.72, 1.972, 24.28], [4.724, 7.219, 24.286], [9.972, 6.071, 24.712], [9.973, 4.632, 23.184], [5.442, 2.339, 15.88], [1.223, 7.218, 24.29], [3.116, 1.394, 17.557], [6.474, 8.514, 24.66], [9.186, 7.151, 20.642], [4.722, 8.471, 22.704], [6.469, 0.826, 24.708], [9.149, 4.264, 17.118], [3.284, 6.982, 18.083], [8.693, 6.447, 16.922], [9.591, 8.673, 16.994], [0.591, 10.283, 17.655], [9.588, 4.613, 15.175], [4.469, 9.304, 18.216], [6.467, 3.711, 14.142], [2.126, 0.914, 13.962], [2.621, 2.684, 14.996], [9.745, 6.331, 14.115], [1.679, 6.171, 20.09], [4.89, 3.278, 19.23], [2.963, 4.824, 14.012], [0.121, 4.869, 18.35], [7.712, 5.272, 13.311], [8.261, 8.045, 14.644], [3.192, 1.488, 12.514], [0.333, 7.766, 18.53], [7.12, 4.531, 16.162], [1.04, 5.145, 13.543], [4.654, 7.172, 20.121], [4.905, 4.966, 14.755], [0.366, 1.535, 14.228], [4.769, 0.29, 16.595], [1.486, 0.346, 19.359], [0.017, 7.437, 12.397], [3.112, 10.439, 15.188], [9.311, 1.668, 15.396]]}, "structure_after_r2SCAN": {"cell_angstrom": [10.5, 10.5, 30.0], "elements": "O O O Si O O Si O O Si Si Si O O Si Si O Si O Si O Si Si Si O O Si O Si O O O Si Si O O Si O O Si O O Si O O O O O O O O O O Si O Si Si O O Si O O O O O O O O Si O O O O O O O Hf Hf Hf Hf Hf Hf O Hf O Hf O O O O Hf O Hf O O O Hf O O Hf O O O O O O Hf Hf O O O O Hf Hf O O O O O O O O O O Hf O O O O O Hf Hf Hf Hf O Hf O Hf O O O O O Hf O O Pa O O O Pa Nb O Pa O O Pa O O O O O O O O O O Pa Pa O O Nb", "tags": "1001000010000011101111011111001000101000010000101111001100011000011101012112222121111112122211222211221111112121212121112122212122112222121212211111111111111111111111111111", "positions_angstrom": [[6.074, 7.391, 15.562], [1.394, 6.51, 7.543], [8.62, 4.161, 5.286], [0.2, 6.337, 11.056], [8.257, 10.079, 8.826], [5.277, 7.773, 5.758], [3.845, 8.242, 6.326], [9.301, 0.424, 6.724], [5.386, 8.227, 10.341], [4.896, 7.31, 9.036], [1.675, 0.043, 8.911], [8.517, 4.153, 8.414], [9.757, 8.275, 7.457], [2.667, 0.768, 7.874], [8.759, 9.982, 10.401], [7.215, 2.009, 10.963], [5.972, 1.4, 11.853], [6.628, 7.547, 6.612], [3.973, 6.221, 9.823], [1.347, 9.389, 11.339], [4.131, 2.248, 10.127], [6.82, 8.37, 14.489], [4.367, 3.67, 6.328], [6.584, 7.916, 11.418], [8.43, 0.973, 10.99], [9.62, 5.236, 11.634], [7.974, 5.061, 11.404], [1.515, 9.782, 12.893], [2.022, 5.938, 6.161], [6.277, 7.185, 8.178], [7.846, 8.873, 11.111], [3.202, 4.806, 6.194], [3.911, 0.792, 6.864], [8.727, 9.536, 7.375], [6.609, 2.385, 9.519], [3.847, 7.892, 7.93], [4.044, 8.008, 18.944], [3.892, 2.138, 5.906], [4.679, 3.568, 7.918], [0.535, 7.675, 8.264], [0.061, 2.708, 6.455], [7.48, 3.455, 11.694], [7.195, 4.681, 5.956], [7.486, 8.92, 6.544], [1.434, 8.998, 8.508], [0.747, 5.16, 5.444], [6.399, 9.846, 15.1], [3.81, 9.864, 6.083], [10.39, 7.055, 9.639], [9.54, 10.309, 15.386], [6.221, 8.212, 12.983], [4.608, 3.439, 12.559], [7.202, 4.192, 7.494], [10.064, 4.243, 6.105], [6.992, 6.367, 11.213], [2.931, 6.565, 11.049], [5.148, 2.332, 8.846], [7.341, 6.294, 5.895], [0.371, 0.977, 8.71], [4.487, 2.075, 11.69], [2.125, 0.033, 10.447], [2.702, 7.331, 5.571], [9.688, 4.899, 7.557], [8.979, 2.593, 8.53], [5.714, 4.137, 5.478], [1.632, 5.591, 10.847], [3.587, 6.243, 12.482], [8.174, 4.836, 9.774], [9.943, 1.676, 7.579], [2.245, 8.056, 11.002], [5.21, 1.019, 7.86], [8.39, 2.212, 16.615], [10.228, 0.663, 24.477], [7.367, 7.094, 18.58], [10.298, 9.589, 10.782], [1.479, 3.056, 22.461], [3.231, 4.473, 22.942], [1.479, 1.811, 24.048], [8.485, 7.055, 24.052], [1.693, 6.11, 17.466], [6.731, 4.474, 22.941], [8.328, 3.194, 20.356], [2.743, 8.628, 19.734], [7.512, 7.115, 20.482], [3.408, 3.976, 20.788], [4.409, 5.129, 19.22], [2.852, 4.317, 18.239], [8.49, 8.305, 22.469], [6.702, 1.701, 20.631], [1.48, 5.584, 22.661], [10.232, 9.719, 22.955], [1.482, 8.305, 22.468], [1.43, 4.02, 19.95], [0.338, 9.642, 20.514], [10.235, 8.352, 24.431], [3.23, 8.354, 24.425], [8.48, 1.808, 24.047], [3.228, 3.106, 24.417], [8.043, 3.922, 18.489], [6.949, 6.235, 16.857], [10.229, 3.104, 24.422], [4.98, 0.335, 22.658], [6.356, 0.944, 17.983], [8.046, 2.047, 13.948], [6.888, 4.877, 20.819], [3.363, 0.732, 20.538], [7.653, 0.161, 19.372], [4.755, 2.131, 20.662], [4.982, 5.588, 22.654], [7.045, 9.21, 20.642], [6.728, 3.105, 24.412], [10.114, 4.121, 20.806], [3.228, 9.722, 22.951], [2.205, 2.9, 16.841], [3.235, 5.911, 24.47], [9.069, 1.484, 19.685], [8.482, 0.332, 22.662], [1.424, 2.282, 18.954], [8.603, 9.507, 18.002], [0.326, 2.512, 16.411], [3.23, 0.665, 24.473], [2.272, 4.847, 15.927], [1.478, 0.333, 22.664], [4.978, 3.061, 22.458], [6.73, 9.722, 22.95], [0.72, 7.193, 15.769], [6.732, 5.911, 24.469], [5.584, 4.986, 17.624], [8.486, 3.056, 22.46], [8.483, 5.584, 22.658], [6.482, 3.006, 17.422], [0.787, 7.639, 20.366], [4.979, 1.811, 24.042], [4.983, 7.058, 24.048], [10.231, 5.909, 24.474], [10.232, 4.471, 22.946], [5.597, 2.204, 15.746], [1.482, 7.056, 24.053], [3.323, 1.235, 17.446], [6.733, 8.353, 24.422], [9.465, 6.967, 20.474], [4.981, 8.31, 22.466], [6.728, 0.665, 24.471], [9.384, 4.063, 16.888], [3.524, 6.856, 17.884], [8.969, 6.151, 16.54], [9.897, 8.585, 16.749], [0.947, 10.069, 17.462], [9.689, 4.21, 14.874], [4.683, 9.21, 18.07], [6.568, 3.556, 14.025], [2.25, 0.761, 13.868], [2.803, 2.493, 14.891], [9.807, 6.086, 14.031], [1.914, 6.004, 19.839], [5.13, 3.122, 19.027], [3.085, 4.69, 13.893], [0.398, 4.645, 18.104], [7.788, 5.234, 13.235], [8.415, 7.948, 14.595], [3.379, 1.207, 12.458], [0.527, 7.604, 18.327], [7.292, 4.339, 15.961], [1.185, 5.116, 13.474], [4.98, 7.034, 19.874], [5.034, 4.825, 14.64], [0.528, 1.573, 13.916], [4.932, 0.159, 16.429], [1.796, 0.185, 19.174], [0.056, 7.31, 12.378], [3.23, 10.266, 15.106], [9.499, 1.595, 15.102]]}, "run_times": ["melt and quench of 2 cells with the learned potential PET-MAD, 64 runs (172 atoms): 2,257 to 5,533 s each on 4 vCPUs (AMD EPYC, Intel Xeon).", "r²SCAN relaxation, 128 runs (172 atoms): 308 to 2,374 s each on 16 vCPUs (AMD EPYC, Intel Xeon).", "HSE06 single point, 4 runs (172 atoms): 555 to 691 s each on 16 vCPUs (AMD EPYC)."]}